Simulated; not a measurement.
{"formula": "Tl3PbIn3Br8", "space_group": "R-3m", "property": "effective masses", "method": {"name": "r²SCAN+rVV10 without spin–orbit coupling or phonons, as the bare bands' conductivity masses, averaged over each edge's carriers at 300 K", "program": "The DFT code and BoltzTraP2 26.3.1", "known_error": "In our tests against HSE06 with spin–orbit coupling, r²SCAN's mean masses were 8% off for the electrons of 12 semiconductors and 13% off for the holes of nine, which were mostly too light."}, "notes": ["A carrier's mass is the harmonic mean over directions.", "The distance to the next band is the least at one k-point, among the states within 0.1 eV of the edge.", "Spin–orbit coupling on its heavy atoms can change the masses markedly.", "Spin–orbit coupling splits a degenerate valence top, and can make the holes' density-of-states mass lighter.", "The remaining notes are on the crystal's structure and ground state.", "With spin–orbit coupling a gap in r²SCAN+rVV10 is usually too narrow, so it needn't be nearer the real one than the gap without."], "caution": "The crystal's structure or ground state is in some doubt; see the notes after the results.", "structure": {"cell": {"a": 9.26, "c": 22.836}, "sites": [["Tl", "9d", 0.5, 0, 0.5], ["Pb", "3a", 0, 0, 0], ["In", "9e", 0.5, 0, 0], ["Br", "6c", 0, 0, 0.2508], ["Br", "18h", 0.1555, 0.8445, 0.077]], "relaxed_in": "r²SCAN+rVV10", "starting_structure": "a calculated one from the Alexandria database"}, "values": {"electron_mass_mₑ": 0.31, "electron_density_of_states_mass_mₑ": 0.3, "effective_density_of_conduction_states_at_300_K_per_cm3": 4.1e+18, "conduction_bottom_at": "Γ", "distance_to_the_next_conduction_band_eV": 0.15, "hole_mass_mₑ": 0.41, "hole_masses_by_direction_mₑ": {"in the ab plane": 0.43, "along c": 0.39}, "hole_density_of_states_mass_mₑ": 0.75, "effective_density_of_valence_states_at_300_K_per_cm3": 1.6e+19, "valence_top_at": "Γ", "distance_to_the_next_valence_band_eV": 0.0}, "ground_state": {"method": "r²SCAN+rVV10", "program": "dft", "energy_above_hull_meV_per_atom": 68, "magnetic_order": "none"}, "notes_on_the_results": {"notes": ["Two bands meet at the valence top, to within 5 meV.", "The remaining notes are on the crystal's structure and ground state.", "Spin–orbit coupling narrows the gap in r²SCAN+rVV10 little, if at all. In our tests on such compounds of Pb, Bi or Po, that gap was typically 20 to 30% narrower than HSE06's, which may itself be too wide."]}, "run_times": {"this_property": ["r²SCAN+rVV10 single point with band energies, 6 runs (15 atoms, 16 k-points): from 11 s (bands at 16 k-points) to 51 s (bands at 320 k-points) on 16 vCPUs (Intel Xeon), summing to 2.6 min.", "BoltzTraP2, band interpolation and Boltzmann transport (15 atoms, 7 bands, 183 irreducible k-points): 5 s on 4 vCPUs (AMD EPYC).", "Together these used 41 vCPU-minutes."]}}